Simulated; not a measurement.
{"fragment": "CH3CHO", "formula": "C2H4O", "face": "IrSi(011)", "about": "Part of a network of reactions for the thermal atomic layer deposition of IrSi on itself. The slab was cut from the crystal at rev-vdW-DF2's lattice (a = 5.556, b = 3.295, c = 6.265 Å), and is 7.4 Å thick, with its lowest 50% of atoms held and Si outermost. In rev-vdW-DF2 it had the lowest surface energy, by only 1 to 3%, of 38 endings of 9 low-index faces that aren't polar, each in its smallest cell, at chemical potentials midway between those of the film's equilibria with its two neighbouring solids. In rev-vdW-DF2's tests of this slab with Cl, CO and an adatom, a finer k-mesh than the energies' moved an energy of adsorption by up to 0.03 eV (1.6%), and more held layers by 0.07 eV (4.1%), where the percentages are of those energies' mean size.", "method": "Plane-wave PAW DFT. rev-vdW-DF2 made the structures and vibrations, from starts that learned potentials proposed, and r²SCAN+rVV10, optB88-vdW and RPBE are single points on those structures. optB88-vdW is close kin to rev-vdW-DF2, so their agreement shows little, and RPBE has no dispersion, so it binds large fragments too weakly. A star marks what is adsorbed. Each fragment is alone in its cell on a clean face, where a film that grows is crowded and rough. Energies are electronic, with no zero-point energy unless they say so. The slab is Ir48Si48, with its lowest 48 atoms held, in a cell of 1.57 nm² by 25 Å, with a dipole correction. Its k-mesh is 2×2 shifted for structures and 2×2 shifted for energies, which are extrapolated from a Gaussian smearing of 0.2 eV. Each energy had a search for lower electronic states. rev-vdW-DF2's also tested for a magnet, and the other methods have spin only where it found one. Free molecules and solids were relaxed in rev-vdW-DF2 too, in cells and meshes of their own, and each method has one cutoff for them and the slab. Atoms count as bonded within 1.22 times the sum of their covalent radii plus 0.1 Å, and hollows of different stacking aren't told apart. Wavenumbers are with the slab held still, so by the reduced mass the stretch of a bond to one of its atoms is too low, by up to about half where that atom is much the lighter.", "search": "The learned potential PET-MAD relaxed 112 starts, which were made by docking it at random sites. It then tried 64 changes to the lowest. Another learned potential relaxed 144 more starts. DFT relaxed 3 of the proposed structures.", "known_errors": ["Against 9 binding energies of H, O and small molecules on Ru, Rh and Ir, derived from measurements, the mean absolute error was 0.33 eV (29% of the mean size) in rev-vdW-DF2, 0.49 (43%) in r²SCAN+rVV10, 0.33 (29%) in optB88-vdW and 0.29 (25%) in RPBE. In rev-vdW-DF2, all of them were too strong. RPBE's error is mostly that of NH₃ and two alkanes, which it binds too weakly or not at all. In rev-vdW-DF2, 7 differences between them of over 0.2 eV (0.61 on average) were 25% off, and 100% had the right sign. So rev-vdW-DF2 missed our pass mark (0.2 eV and 25%, with differences under 50% off and 85% right in sign). Trends between faces are barely tested. No measured case had a halogen, a precursor or a large ligand, or was on Mo or a compound.", "A random 75 early fragments were searched again, about three times as hard and from another seed. In rev-vdW-DF2 that found a state over 0.1 eV lower (3% of a mean formation energy) in 6 of them, by at most 0.8 eV. The larger ones among them had had about 50 to 65 starts on PET-MAD, where later ones have 112."], "adsorption_energy_eV": {"reaction": "CH3CHO(g) → CH3CHO*", "rev-vdW-DF2": -1.67, "r²SCAN+rVV10": -1.98, "optB88-vdW": -1.64, "RPBE": -0.79, "range": "1.19 eV, 78% of their mean size (0.34 eV without RPBE)", "signs": "agree"}, "formation_energy_eV": {"reaction": "2 CH4(g) + H2O(g) → CH3CHO* + 3 H2(g)", "rev-vdW-DF2": 0.88, "r²SCAN+rVV10": 0.89, "optB88-vdW": 0.85, "RPBE": 1.91, "range": "1.06 eV, 94% of their mean size (0.04 eV without RPBE)", "signs": "agree"}, "desorption": {"about": "Whole, by detailed balance with an ideal gas, assuming that every collision sticks with no barrier, on 15 sites a nm². It may react sooner. The adsorbate's atoms vibrate harmonically on a rigid slab, with imaginary modes and those under 50 cm⁻¹ raised to that, which understates the entropy of what is loosely bound.", "°C": [200, 300, 400], "rev-vdW-DF2_zero_point_change_on_adsorbing_eV": 0.07, "free_energy_of_adsorption_at_10_Pa_eV": {"rev-vdW-DF2": [-0.26, 0.02, 0.3], "r²SCAN+rVV10": [-0.58, -0.29, -0.01], "optB88-vdW": [-0.23, 0.05, 0.33], "RPBE": [0.62, 0.9, 1.18]}, "log10_rate_constant_per_s": {"rev-vdW-DF2": [1.3, 4.2, 6.3], "r²SCAN+rVV10": [-2.0, 1.5, 3.9], "optB88-vdW": [1.6, 4.5, 6.5], "RPBE": [10.6, 11.9, 12.8], "range": [12.6, 10.4, 8.9], "range_without_RPBE": [3.6, 3.0, 2.6]}}, "in_rev-vdW-DF2": {"bonded": "C to 1 Ir and 1 Si; O to 1 Si", "bonds_to_the_slab_Å": {"C5–Ir(s)": [2.18], "C5–Si(s)": [2.38], "O7–Si(s)": [1.67]}, "own_bonds_Å": {"C1–H2": 1.1, "C1–H3": 1.1, "C1–H4": 1.1, "C1–C5": 1.51, "C5–H6": 1.11, "C5–O7": 1.45}, "bader_charge_e": -0.88, "bader_charges_e": {"C1": 0.04, "H2": -0.01, "H3": 0.02, "H4": 0.01, "C5": 0.33, "H6": 0.01, "O7": -1.28}, "work_function_eV": {"clean": 4.95, "with_it": 4.94}, "d_band_centre_of_the_bonded_atoms_when_clean_eV": -2.08, "largest_move_of_a_slab_atom_Å": 0.2, "wavenumbers_cm-1": "86 142 180 263 298 402 492 684 796 936 1014 1067 1144 1276 1341 1404 1425 2808 2903 2960 3006", "poses_and_their_eV_above_it_on_the_structures_mesh": [["C to 1 Ir and 1 Si; O to 1 Si", 0.0], ["C to 1 Ir and 1 Si; O to 1 Si", 0.06], ["C to 1 Ir and 1 Si; O to 1 Si", 0.1]], "structure_Å": "C1 0.00 0.00 2.47; H2 1.06 -0.30 2.45; H3 -0.39 -0.22 3.48; H4 -0.07 1.08 2.28; C5 -0.81 -0.77 1.45; H6 -1.88 -0.49 1.53; O7 -0.72 -2.19 1.73; Ir(s) -0.29 -0.47 -0.65; Si(s) -0.52 -2.77 0.18"}, "run_times": ["a search for a fragment's poses with the learned potential PET-MAD (103 atoms): 692 s on 16 vCPUs (AMD EPYC).", "relaxations with a learned potential, and not DFT (103 atoms): 24 s on one shared H100.", "rev-vdW-DF2 relaxation of a slab, 4 runs (96 to 103 atoms): 55 to 913 s each on 16 vCPUs (AMD EPYC, Intel Xeon).", "rev-vdW-DF2 single point on a slab, with a search for lower electronic states, 3 runs (96 to 103 atoms): 29 to 266 s each on 16 vCPUs (AMD EPYC).", "r²SCAN+rVV10 single point on a slab, with a search for lower electronic states, 2 runs (96 to 103 atoms): 116 to 213 s each on 16 vCPUs (AMD EPYC, Intel Xeon).", "optB88-vdW single point on a slab, with a search for lower electronic states, 2 runs (96 to 103 atoms): 31 to 46 s each on 16 vCPUs (AMD EPYC).", "RPBE single point on a slab, with a search for lower electronic states, 2 runs (96 to 103 atoms): 21 to 35 s each on 16 vCPUs (AMD EPYC).", "rev-vdW-DF2 force constants of an adsorbate by finite differences in the DFT code, 2 runs (103 atoms): 1,369 to 1,590 s each on 16 vCPUs (Intel Xeon)."]}